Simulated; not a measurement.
{"formula": "LaCuO3", "space_group": "R-3c", "property": "thermal expansion", "method": {"name": "the quasi-harmonic approximation to first order (Grüneisen's relation), by finite displacements in r²SCAN", "program": "The DFT code for the forces and stresses, with our own scripts for the phonons and their sums", "known_error": "In our test of r²SCAN on 31 insulators without moments, mostly simple and all bonded in three dimensions, the mean coefficient near 300 K was typically 9% from the measured one, and nine in ten were within 20%, while the seven whose axes were compared, all uniaxial, were typically 1 × 10⁻⁶/K off along an axis and 4 at worst, which a crystal that expands more may exceed."}, "notes": ["The phonons are frozen waves at 2 special wavevectors, in supercells of up to 40 atoms, with the crystal pulled and pushed by up to 0.8%.", "The modes and the stiffness are kept as at 0 K, so above 300 K a real crystal's coefficient usually rises further than these do.", "The full quasi-harmonic approximation, which lets the crystal soften as it swells, tends to overshoot in insulators. Here the full approximation takes each frequency as a straight line in the strain. In our test on seven cubic crystals, a fifth to a third of its rise over the first-order value came from that simplification.", "The listed modes are at the volume of 0 K, and their Grüneisen parameters are for pressure from all sides. A single mode's is less sure than a group's, above all at a low frequency.", "Left out are defects, melting and other changes of phase, and any anharmonicity beyond the modes' shift with strain.", "The spins are held in their order of 0 K at every temperature, so the change of volume as that order is lost, as in Invar, is left out too, as is their heat capacity.", "Heat's excitation of an ion's low-lying d or f levels isn't calculated, so where such levels are unequally filled the axes can be far off.", "A mean coefficient is over the directions, and at one temperature unless a range is named. The bulk moduli are Reuss's bound. Those at 0 and 300 K are the static lattice's at those temperatures' volumes, so they have only the softening that comes from swelling. The modes are grouped by frequency, and their Grüneisen parameters are weighted by heat capacity. Those, the thermal pressures and any compliances are at the volume of 0 K with zero-point motion, and the mean coefficient is the thermal pressure over three times the modulus there.", "Wavevectors q are in the reciprocal axes of the conventional cell.", "The remaining notes are on the crystal's structure and ground state.", "The measured crystal that matches it was made under high pressure, and may be only metastable at normal pressure.", "r²SCAN can choose the wrong magnetic order, or give one to a crystal that really has none."], "caution": "Some of these results are doubtful; see the notes after them.", "structure": {"cell": {"a": 5.495, "c": 13.176}, "sites": [["La", "6a", 0, 0, 0.25], ["Cu", "6b", 0, 0, 0], ["O", "18e", 0.4471, 0, 0.25]], "relaxed_in": "r²SCAN", "starting_structure": "a measured one from the Crystallography Open Database"}, "values": {"mean_linear_expansion_at_300_K_1e-6_per_K": 9.9, "expansion_by_axis_at_300_K_1e-6_per_K": {"a": 4.9, "b": 4.9, "c": 19.9}, "thermal_pressure_by_axis_at_300_K_MPa_per_K": {"a": 4.2, "b": 4.2, "c": 6.9}, "compliances_at_0_K_per_TPa": {"S11 + S12": 3.37, "S13": -1.33, "S33": 4.47}, "mean_linear_expansion_by_temperature_1e-6_per_K": {"100 K": 4.7, "200 K": 8.2, "300 K": 9.9, "400 K": 10.7, "500 K": 11.1, "700 K": 11.5, "1000 K": null, "1300 K": null}, "mean_linear_expansion_from_300_to_1000_K_1e-6_per_K": null, "fully_quasi_harmonic_expansion_at_300_K_1e-6_per_K": 10.5, "mean_gruneisen_parameter_at_300_K": 1.71, "mean_frequency_by_third_of_the_modes_cm-1": {"lowest": 130, "middle": 287, "highest": 477}, "gruneisen_parameter_by_third_of_the_modes": {"lowest": 2.1, "middle": 1.3, "highest": 1.7}, "part_of_mean_expansion_by_third_of_the_modes_1e-6_per_K": {"lowest": 4.7, "middle": 2.6, "highest": 2.7}, "thermal_pressure_at_300_K_MPa_per_K": 5.0, "zero_point_swelling_percent_of_volume": 0.76, "volume_at_300_K_Å3_per_atom": 11.63, "density_at_300_K_g_per_cm3": 7.15, "static_bulk_modulus_GPa": 175, "bulk_modulus_at_0_K_GPa": 170, "bulk_modulus_at_300_K_GPa": 166, "heat_capacity_at_constant_pressure_at_300_K_J_per_K_mol_atoms": 20.9, "specific_heat_at_300_K_J_per_g_K": 0.417, "calculated_wavevectors": [{"at": "q = (0, 1/2, 1/4)", "percent_of_zone": 75.0, "modes_as_cm-1_and_gruneisen_parameter": [[75, 2.1], [80, 2.3], [100, 1.7], [109, 1.1], [122, 2.7], [127, 2.1], [167, 2.2], [173, 1.85], [177, 2.64], [196, 1.84], [228, 1.56], [233, 1.7], [249, 1.31], [258, 0.99], [268, 1.96], [301, 1.37], [323, 1.01], [329, 0.99], [330, 1.31], [341, 0.87], [369, 0.62], [377, 0.68], [441, 2.78], [459, 0.83], [460, 0.72], [480, 2.64], [507, 2.62], [538, 2.53], [579, 2.25], [581, 2.18]]}, {"at": "q = (0, 0, 3/4)", "percent_of_zone": 25.0, "modes_as_cm-1_and_gruneisen_parameter": [[64, 1.8], [64, 1.8], [104, 2.0], [105, 3.6], [105, 3.6], [117, 3.1], [166, 1.0], [166, 1.0], [174, 1.4], [174, 1.4], [179, 2.07], [247, -0.56], [264, 1.72], [264, 1.72], [293, 1.57], [293, 1.57], [294, 1.73], [327, 0.46], [360, 0.76], [360, 0.76], [379, 1.12], [391, 0.8], [392, 0.72], [392, 0.72], [446, 2.85], [446, 2.85], [545, 2.46], [545, 2.46], [584, 2.32], [589, 2.11]]}]}, "measured": ["Measured: volume 11.54 Å³/atom (diffraction)."], "ground_state": {"method": "r²SCAN", "program": "dft", "energy_above_hull_meV_per_atom": 0, "magnetic_order": "antiferromagnetic"}, "notes_on_the_results": {"notes": ["As a check, a set that samples the zone more coarsely (one special wavevector, in a supercell of 20 atoms) gives a mean coefficient of 10.2 × 10⁻⁶/K and a mean Grüneisen parameter of 1.75, both at 300 K. Along an axis the two sets' coefficients differ by up to 2.1 × 10⁻⁶/K. Both sets were chosen by the learned potential PET-OMat, which gives 14.8 × 10⁻⁶/K for the mean coefficient at 300 K, on a structure that the potential relaxed and DFT didn't.", "By 1000 K its length along an axis has changed by over 1.7%, beyond which this first-order theory isn't trusted. At face value, and if the crystal stays solid, its mean coefficients in 10⁻⁶/K are 11.8 at 1000 K, 11.9 at 1300 K and an average of 11.3 from 300 to 1000 K, none of which is counted as a result.", "In the coarser set of wavevectors, the Grüneisen parameters of the groups of modes differ by up to 0.25, and their mean frequencies by up to 2%.", "Modes with a negative Grüneisen parameter cancel under 1% of what the rest adds to the mean coefficient. In the coarser set that share is 0%.", "In DFT the crystal has no imaginary mode at the wavevectors that were calculated for these numbers, near the volume that zero-point motion gives it. It is stable throughout the zone in the learned potential PET-OMat, on a structure that the potential relaxed and DFT didn't.", "A separate calculation of its harmonic spectrum, by frozen waves, found no imaginary mode at its own wavevectors.", "The remaining notes are on the crystal's structure and ground state.", "Without a U, the gap in r²SCAN of a compound with moments on an open d shell can be several times too narrow."]}, "run_times": {"this_property": ["The learned potential PET-OMat, relaxation, and quasi-harmonic phonons in supercells (10-atom unit cell): 50 s on 4 vCPUs (Intel Xeon).", "r²SCAN single point (10 atoms, 8×8×8 k-mesh, spin-polarised): 10 s on 16 vCPUs (AMD EPYC).", "r²SCAN single point, 87 runs (spin-polarised): from 8 s (10 atoms, 8×8×8 k-mesh) to 3.4 min (40 atoms, 128 k-points) on 16 vCPUs, summing to 2.6 h.", "Together these used 42 vCPU-hours."]}}